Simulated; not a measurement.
{"formula": "InAsS4", "space_group": "I-4", "property": "band gap", "method": {"name": "HSE06, without phonons or spin–orbit coupling, but for the values that name the coupling", "program": "dft", "known_error": "In our tests on 150 semiconductors to which it gave 1 to 4 eV, HSE06 missed the measured gap by 0.3 eV on average, and was up to about 1 eV too narrow in ionic ones."}, "notes": ["Coordinates of k are in the reciprocal axes of the conventional cell."], "values": {"band_gap_eV": 2.93, "gap_type": "indirect", "valence_top_at": "zone-boundary point k = (0.5, 0.5, 0)", "conduction_bottom_at": "zone-boundary point k = (0, 0, 1)", "least_direct_gap_eV": 3.31, "least_direct_gap_at": "Γ", "band_gap_with_spin_orbit_eV": 2.93}, "structure": {"cell": {"a": 5.703, "c": 9.33}, "sites": [["In", "2a", 0, 0, 0], ["As", "2c", 0, 0.5, 0.25], ["S", "8g", 0.2063, 0.2518, 0.3744]], "relaxed_in": "r²SCAN+rVV10", "starting_structure": "a calculated one from the Alexandria database"}, "ground_state": {"method": "r²SCAN+rVV10", "program": "dft", "energy_above_hull_meV_per_atom": 84, "band_gap_eV": 2.13, "magnetic_order": "none"}, "notes_on_the_results": {"notes": ["Spin–orbit coupling doesn't change the gap in r²SCAN on this structure, and so is taken not to change HSE06's."]}, "run_times": {"this_property": ["HSE06 single point with band energies (6 atoms, 4×4×4 k-mesh, bands at 2 k-points): 13 s on 16 vCPUs (AMD EPYC).", "r²SCAN single point, 2 runs (6 atoms): 6 s (4×4×4 k-mesh) and 8 s (245 k-points) on 4 vCPUs.", "r²SCAN single point with band energies, 2 runs (6 atoms, 4×4×4 k-mesh): 6 s (bands at 18 k-points) and 12 s (bands at 81 k-points) on 4 vCPUs (Intel Xeon 6975P-C).", "r²SCAN+SOC single point with band energies (6 atoms, 4×4×4 k-mesh, with a search for the band edges over many further k-points): 8 s on 16 vCPUs (AMD EPYC).", "Together these used 7.7 vCPU-minutes.", "Of these, the runs added for a study of the band edges with spin–orbit coupling (methods run: r²SCAN, r²SCAN+SOC) used 4.3 vCPU-minutes.", "A calculation may also rest on runs that weren't added for it."]}}